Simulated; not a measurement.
{"formula": "Pd8AuSn6", "space_group": "R-3", "property": "Mössbauer parameters", "of": {"nucleus": "119Sn"}, "method": {"name": "r²SCAN", "program": "dft", "known_error": "In our tests its isomer shifts missed 27 measured ones by 0.12 mm/s on average, and its splittings were typically a quarter off, and too large for tin(II)."}, "notes": ["The parameters are for atoms at rest. Velocities are for the γ ray of 23.87 keV. The splitting has the sign of eQVzz, for the excited level's tabulated quadrupole moment Q of −132 mb (Stone, IAEA, INDC(NDS)-0833, 2021).", "The isomer shift is against CaSnO₃ or SnO₂, from the density at the nucleus by a straight line that is fitted to the measured shifts of 27 sites. How well it ranks similar crystals hasn't been tested.", "Spin–orbit coupling is left out, which can move the gradients at and beside Au and Sn. In our tests it moved some heavy elements' by next to nothing, and Bi's in Bi₂Se₃ by over half."], "values": {"sites": {"Sn": {"isomer_shift_mm_per_s": 1.84, "quadrupole_splitting_mm_per_s": 0.35, "Vzz_1e21_V_per_m2": -4.1, "asymmetry": 0.33, "Vzz_axis": "at 66° to its shortest bond (to Pd)"}}}, "structure": {"cell": {"a": 7.81, "c": 16.454}, "sites": [["Pd", "6c", 0, 0, 0.3239], ["Pd", "18f", 0.0026, 0.3482, 0.7308], ["Au", "3a", 0, 0, 0], ["Sn", "18f", 0.0081, 0.3217, 0.2294]], "relaxed_in": "r²SCAN", "starting_structure": "a calculated one from the Alexandria database"}, "ground_state": {"method": "r²SCAN", "program": "dft", "energy_above_hull_meV_per_atom": 75, "magnetic_order": "none"}, "notes_on_the_results": {"notes": ["By Löwdin's projections, Sn's valence shell holds 1.44 s and 2.58 p electrons, of which the p orbital along the axis of Vzz holds 0.89 electrons, and the two across it 0.85 each on average. These counts move charge from anions to cations, so they compare only between sites with like neighbours, and to about 0.03 electron. In our tests an imbalance of under 0.2 electron followed the gradient poorly. In a few test crystals an s electron was worth about +3.6 mm/s of shift, and a p electron −0.4."]}, "run_times": {"this_property": ["r²SCAN single point with electric field gradients, 2 runs (15 atoms): 9 s (324 k-points) and 30 s (640 k-points) on 16 vCPUs (Intel Xeon).", "r²SCAN single point (15 atoms, 324 k-points): 18 s on 16 vCPUs (Intel Xeon).", "Together these used 15 vCPU-minutes."]}}